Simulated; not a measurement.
{"formula": "Cs2SrSnCl6", "space_group": "Fm-3m", "property": "orbital make-up of the electronic states", "method": {"name": "r²SCAN+rVV10, with Löwdin's projections of the states", "program": "our DFT code", "known_error": "In our tests on 61 crystals, our DFT code and VASP agreed within 0.05 eV on a centre and 1 point on a share nine times in ten, but another choice of orbitals often changes a share by 10 to 60% of itself, and typically moves a centre by 0.1 eV, or by 0.3 for an early metal's d and 0.7 for a metal's p."}, "notes": ["Our DFT code projects the states on free atoms' orbitals, made orthogonal by Löwdin's method, and our own script averages over energy, so counts and shares are approximate.", "A shell's centre is the mean energy of the middle 80% of its filled states, over all its element's atoms, and its marks are the means around their 10% and 90% points. Its count includes its share of the bonds, so a formally empty shell has one too.", "Energies are from the valence-band top, and states are counted down to −17 eV. A shell may have gaps between its marks, so its centre is a mean and needn't be a level. Weight in a distant band can pull a mark far out, and the centre too.", "The shares of the highest filled and the lowest empty state are means over any states that are degenerate with them. Those within 0.3 eV can differ, since a flatter band nearby can outweigh that state.", "The rest of the states lies in shells that aren't named, such as most elements' outer s, or in no orbital, as between the atoms. Most metals' empty p shells aren't projected on, so their neighbours' counts and shares take in part of that weight.", "The empty d shell of Sr is projected on for the shares, and not for the counts.", "The empty d shell of Cs isn't projected on, so the other atoms' shares take in part of that weight.", "The d shell of Sr is wide enough to take in part of the neighbours' states, so its weight in the filled states can be too high.", "These states are calculated without spin–orbit coupling, which would split Cs 5p and Sn 5p.", "The remaining notes are on the crystal's structure and ground state.", "The gap of a halide in r²SCAN+rVV10 is typically 25 to 35% too narrow, by our tests.", "With spin–orbit coupling a gap in r²SCAN+rVV10 is usually too narrow, so it needn't be nearer the real one than the gap without."], "values": {"filled_shells": {"Cs 5p": {"electrons_per_atom": 6.0, "centre_eV": -7.86, "lower_mark_eV": -7.9, "upper_mark_eV": -7.8}, "Sn 5s": {"electrons_per_atom": 1.9, "centre_eV": -4.29, "lower_mark_eV": -7.8, "upper_mark_eV": -0.2}, "Sn 5p": {"electrons_per_atom": 1.3, "centre_eV": null, "lower_mark_eV": null, "upper_mark_eV": -3.5}, "Cl 3p": {"electrons_per_atom": 5.7, "centre_eV": -2.6, "lower_mark_eV": -3.8, "upper_mark_eV": -1.9}}, "shares_within_0.3_eV_of_the_valence_band_top_percent": {"Cl 3p": 56, "Sn 5s": 35, "Sr 4d": 3, "the rest": 5}, "shares_within_0.3_eV_of_the_conduction_band_bottom_percent": {"Sn 5p": 58, "Cl 3p": 8, "Sr 4d": 7, "the rest": 27}, "shares_of_the_highest_filled_state_percent": {"Cl 3p": 60, "Sn 5s": 37, "the rest": 3}, "shares_of_the_lowest_empty_state_percent": {"Sn 5p": 58, "Sr 4d": 7, "Cl 3p": 5, "the rest": 30}}, "structure": {"cell": {"a": 11.181}, "sites": [["Cs", "8c", 0.25, 0.25, 0.25], ["Sr", "4a", 0, 0, 0], ["Sn", "4b", 0.5, 0.5, 0.5], ["Cl", "24e", 0.2514, 0, 0]], "relaxed_in": "r²SCAN+rVV10", "starting_structure": "a calculated one from the Alexandria database"}, "ground_state": {"method": "r²SCAN+rVV10", "program": "our DFT code", "energy_above_hull_meV_per_atom": 49, "magnetic_order": "none"}, "notes_on_the_results": {"notes": ["Part of Sn 5p lies far down, among the s bands, which pull its lower mark down to −14.8 eV, and can pull its centre too, which comes out at −5.73 eV, so neither is given as a value.", "The highest energy at which Cs 5p holds most of the states is −7.80 eV, and the next band begins 1.10 eV above that."]}, "run_times": {"this_property": ["Our DFT code, r²SCAN+rVV10 single point with density of states, 2 runs (10 atoms, 4×4×4 k-mesh, 9×9×9 k-mesh for the density of states): 16 s each on 16 vCPUs (Intel Xeon).", "Of these, the runs added for the analysis of the shells (methods run: r²SCAN+rVV10) used 4.3 vCPU-minutes.", "Of these, the runs added for the analysis of the band edges (methods run: r²SCAN+rVV10) used 4.3 vCPU-minutes.", "A calculation may also rest on runs that weren't added for it."]}}